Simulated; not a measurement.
{"formula": "KLiFe2I8", "space_group": "C2/m", "property": "relaxed structure and formation energy", "method": {"name": "r²SCAN+U+rVV10 (U = 2.5 eV on Fe)", "program": "our DFT code", "known_error": "On oxides and halides with a U in our tests, it missed measured formation enthalpies by 0.03 eV per atom and volumes by 2% on average. Its competing phases and elements may have used any of our builds. Put on one zero, their energies agreed within 0.13 meV per atom in nine of ten, but about one magnetic run in fifty ended in another state."}, "notes": ["A learned potential took the relaxation's first steps, and DFT finished it. No distortion of lower symmetry was looked for, except any that an order of spins or orbitals brings, so the crystal may be unstable against one.", "The values with spin–orbit coupling rest on a further run, with no atom moved and the spins started along c. All the others leave it out. In our tests on six compounds, our DFT code and VASP differed by 0.01 eV per atom on average in the coupling's effect on the formation energy.", "The hull is built from a list of measured and predicted phases of these elements, in the same method. Most of those were relaxed by a learned potential and then loosely by DFT, which in a few left the potential's cell as it was.", "The energies of the metals with a U, and of O₂, F₂ and Cl₂, each have a shift that is fitted to measured formation enthalpies.", "A label such as I1 counts that element's sites, in the structure's order.", "The formation energy is relative to bcc K, bcc Li, Fe's fitted energy and solid I₂.", "Our list of phases has no other structure of this formula, so none was compared.", "Its gap is called direct or indirect in the zone of the magnetic cell, which is twice as large as the crystal's primitive cell and folds its bands.", "In our tests on five chlorides and bromides, the gap in r²SCAN with a U was up to 1.5 eV too narrow.", "With spin–orbit coupling a gap in r²SCAN+U+rVV10 is usually too narrow, so it needn't be nearer the real one than the gap without.", "r²SCAN+U+rVV10 can choose the wrong magnetic order, or give one to a crystal that really has none."], "caution": "Some of these results are doubtful; see the notes after them.", "structure": {"cell": {"a": 11.728, "b": 8.293, "c": 9.963, "beta": 96.54}, "sites": [["K", "2a", 0, 0, 0], ["Li", "2c", 0, 0, 0.5], ["Fe", "4i", 0.3876, 0, 0.722], ["I", "4i", 0.2487, 0, 0.5071], ["I", "4i", 0.3, 0, 0.9441], ["I", "8j", 0.0199, 0.2509, 0.7183]], "relaxed_in": "r²SCAN+U+rVV10 (U = 2.5 eV on Fe)", "before_relaxation": {"source": "a calculated one from the Alexandria database", "space_group": "P-3m1", "cell": {"a": 8.29, "c": 9.548}, "sites": [["K", "1a", 0, 0, 0], ["Li", "1b", 0, 0, 0.5], ["Fe", "2d", "1/3", "2/3", 0.2097], ["I", "2d", "1/3", "2/3", 0.9466], ["I", "6i", 0.1642, 0.8358, 0.2983]]}}, "values": {"formation_energy_eV_per_atom": -0.651, "energy_above_hull_meV_per_atom": 81, "band_gap_eV": 1.3, "gap_is_direct": false, "least_direct_gap_eV": 1.42, "density_g_per_cm3": 4.05, "volume_Å3_per_atom": 40.11, "magnetic_order": "antiferromagnetic", "kind_of_order_is_decided_in_this_method": true, "net_moment_μB_per_formula_unit": 0.0, "formation_energy_with_spin_orbit_eV_per_atom": -0.64, "band_gap_with_spin_orbit_eV": 1.16, "dimensions_of_bonding": 3, "is_polar": false, "nearest_neighbours_Å": {"Fe–I": 2.54, "Li–I": 2.91, "K–I": 3.52}, "neighbours": {"K": "6 I (4 at 3.52 and 2 at 3.62 Å)", "Li": "6 I (2 at 2.91 and 4 at 3.00 Å) [LiI₆ octahedron]", "Fe": "4 I (2 at 2.54 and 2 at 2.59 Å) [FeI₄ tetrahedron, angles 106 to 117°]", "I1": "1 Fe at 2.54 Å and 1 Li at 2.91 Å", "I2": "1 Fe at 2.54 Å and 1 K at 3.62 Å", "I3": "1 Fe at 2.59 Å, 1 Li at 3.00 Å and 1 K at 3.52 Å"}, "lowest_mixture_of_other_formulas": [{"formula": "FeI2", "space_group": "C2/m", "share_of_atoms": 0.5, "formation_energy_eV_per_atom": -0.431, "structure_is_from": "the Materials Project"}, {"formula": "KI3", "space_group": "Pnma", "share_of_atoms": 0.333, "formation_energy_eV_per_atom": -0.867, "structure_is_by_analogy": true}, {"formula": "LiI", "space_group": "Fm-3m", "share_of_atoms": 0.167, "formation_energy_eV_per_atom": -1.365, "structure_is_from": "the Materials Project"}], "energy_above_that_mixture_meV_per_atom": 81}, "notes_on_the_results": {"notes": ["The crystal's relaxation began in space group P-3m1 with 12 atoms in the primitive cell, and didn't keep that symmetry.", "Through its 6 I, Li shares corners with 6 Fe. Through its 4 I, Fe shares corners with 3 Li. That count leaves out K.", "Occupations of the d shells' natural orbitals, out of 1 for each spin, with U = 2.5 eV on Fe: Fe, majority 1.00 × 5 and minority 0.32, 0.31, 0.29, 0.13, 0.11.", "Its band edges weren't searched for again with spin–orbit coupling, so its gap with that may be too wide."]}, "run_times": {"relaxation_and_ground_state": ["The learned potential PET-OMat, first guess at the structure, which DFT may not use (12 atoms): 6 s on 4 vCPUs (AMD EPYC).", "Our DFT code, r²SCAN+U+rVV10 single point, 14 runs: from 15 s (12 atoms, 18 k-points, light settings) to 35 s (12 atoms, 48 k-points, spin-polarised, light settings) on 4 vCPUs (Intel Xeon), summing to 6.1 min.", "Our DFT code, r²SCAN+U+rVV10 single point, 16 runs (spin-polarised, light settings): from 8 s (12 atoms, 4×4×4 k-mesh) to 36 s (24 atoms, 24 k-points) on 16 vCPUs (Intel Xeon), summing to 6.0 min.", "Our DFT code, r²SCAN+U+rVV10 relaxation, 13 runs (spin-polarised): from 16 s (12 atoms, 100 k-points, 2 steps) to 7.6 min (24 atoms, 72 k-points, 4 steps) on 16 vCPUs (Intel Xeon), summing to 25 min.", "Our DFT code, r²SCAN+U+rVV10 single point with band energies, 3 runs (24 atoms, spin-polarised): from 33 s (8 k-points, bands at 12 k-points) to 3.2 min (48 k-points, bands at 50 k-points) on 16 vCPUs (Intel Xeon), summing to 5.4 min.", "Our DFT code, r²SCAN+U+rVV10+SOC single point with band energies (24 atoms, 8 k-points, bands at 12 k-points): 2.7 min on 16 vCPUs (Intel Xeon).", "Together these used 11 vCPU-hours."]}}